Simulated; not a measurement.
{"subject": "A step of wet etching: the Si–C bond of SiF₃–CF₃, attacked in water by HF, with 3 further water molecules", "context": "The cluster is a free molecule that stands for one site of a low-k film, as made or after a plasma, with no lattice to hold it. The etchant is met in dilute HF. Clusters and etchants are crossed systematically, so this needn't be a workable etch, and one step's rate isn't a film's etch rate.", "cluster_smiles": "F[Si:1](F)(F)[C:2](F)(F)F", "etchant_smiles": "[FH:3]", "numbered_atoms": "1 is the centre, 2 leaves it, and 3 or an atom like it attacks. Protons on N, O, S and halogens are free to move, so the names are of the starting forms.", "total_charge": 0, "method": {"search": "A learned potential (OrbMol-v2), with a correction for the solvent that we fitted to DFT, searched at random for the complexes, intermediates and saddles, with protons passing directly or by way of the other molecules. It kept only paths on which the named etchant breaks the named bond, though a water may bind the centre too, and which leave the cluster's other bonds whole. So an attack by another of the molecules, on another bond or on a capping group may be faster. Most of that search ran on a quicker network that we taught to copy the potential, which then refined the lowest. All structures are closed shells, so no path by way of radicals, or of the solid's own electrons and holes, was searched.", "structures_and_vibrations": "B3LYP-D4 in PySCF, in a C-PCM continuum of water with SMD's radii (but at least 2 Å for metals), then converged the lowest candidates, followed each saddle downhill to both its ends by relaxations in short steps, and gave the vibrations, by differences of its forces. Its basis is def2-SVP on H to F, and def2-TZVP on heavier atoms without the main groups' f functions, with diffuse functions on N, chalcogens and halogens. Every structure, vibration and energy here is from DFT or beyond. ", "energies": "Final energies are single points by PySCF, in the def2-TZVPD basis with density fitting, in SMD's continuum of water at 25 °C, with SMD18's radii for Br and I and at least 2 Å for each metal. Elements past Kr have def2's scalar-relativistic core potentials, and there is no other relativity, no spin–orbit coupling and no counterpoise correction. The second continuum is C-PCM, with 1.2 times the van der Waals radii (1.32 Å for H, and at least 2.4 Å for metals) and no surface tensions. The values in a vacuum are on the same structures. There most ions with two or more negative charges don't bind their last electrons, which only the basis holds in. CCSD(T) is a composite estimate of its basis limit in a vacuum, with ωB97M-V's solvation energy added: Hartree–Fock in quadruple zeta, MP2's correlation extrapolated from triple and quadruple zeta (both by PySCF), and Psi4's DLPNO-CCSD(T) less its local MP2 in triple zeta, with its normal cut-offs, but for a tight one on pairs and looser ones on triples. The bases are jun-cc-pV(n+d)Z for H, B to F and Al to Cl, cc-pwCVnZ for the d block, and aug-cc-pwCVnZ less its highest diffuse shell for the heavier p block, with core potentials from Cu on. The d block's outer cores and the heavier p block's d shells are correlated, and other cores are frozen. On 14 small reactions of ours, the local approximation was 0.014 eV (0.6% of their mean size) from canonical CCSD(T) on average, and at most 0.04 eV (3%), and bound every complex a little too weakly.", "charges_and_bond_orders": "Charges, Wiberg's bond orders (both in intrinsic atomic orbitals) and frontier levels are ωB97M-V's in SMD. Atoms are numbered by their lines in that point's own structure, and angles are in degrees.", "free_energies": "A free energy adds to each method's energy the zero-point and thermal terms of a rigid rotor and harmonic oscillator, with Grimme's free-rotor entropy for soft modes, at 1 mol/L. Each state is the lowest arrangement that was found for it, with no symmetry number or entropy of conformers, so values are for one bond. Changes of conformer and of hydrogen bonds, the moves of protons away from an intermediate's centre or within the reactants' and products' complexes, and a metal's uptake of water are all taken to be fast.", "barriers_and_rates": "The barrier is the largest rise in free energy along the path, from the separate reactants, their complex, or any intermediate that is reached before that rise's top. B3LYP-D4, with estimated thermal terms, judges which minima off the path are so reached. But where such a minimum seemed deep enough to raise the barrier, and its way in lay within about 30 kJ/mol of that top, ωB97M-V at 25 °C settles it for all methods. Every method's barrier is along the path that is lowest by ωB97M-V, which needn't be its own lowest. Rates are Eyring's, with no tunnelling or recrossing. The continuum is that of pure water at 25 °C at every temperature, which is a rough stand-in for a hot or concentrated bath, and its own entropy is counted in the energy. Bringing molecules together costs a gas's entropy here, so a barrier from the separate reactants probably grows too fast with temperature, by roughly 15 kJ/mol in 100 K, and these rates give no reliable activation energy."}, "known_errors": "These calculations missed their check against measurements, in every method. On 31 measured rates of molecules in water, ωB97M-V's barriers are 13 kJ/mol (17%) off on average, which is over a hundredfold in rate. It orders 49 of 53 clearly different pairs of molecules' rates rightly, but its differences are about as far off as the measured ones are large. Against 19 etch rates of Si, Ge and their compounds, each taken as one site's barrier, it's 27 kJ/mol (30%) off, and orders only 16 of 21 clear pairs rightly, so it doesn't predict selectivities. Its 22 activation energies are 30 kJ/mol (51%) too low on average. No molecule tested an oxidation, fluoride's attack on Si, or any bond of Si or Ge but Si–O, and nothing tested HfO₂, ZrO₂, a low-k film or any III–V compound but AlN. In our own tests, three new searches in place of the one, with an earlier and less thorough way of following them up, moved 102 barriers by 4 kJ/mol (6%) on average, 13 of them by over 10, and by at most 26. Converging and vibrating the structures again in a triple-zeta basis on every atom moved 21 smaller cases' barriers by 1.2 kJ/mol (1.4%) on average, and by at most 4. The forces leave out the grid's response. Adding it, on a finer grid, moved 34 structures' free energies by 0.3 kJ/mol on average (0.4% of a typical barrier), and by at most 3.", "separate_reactants": {"about": "The zero of every level is the cluster alone at 1 mol/L, and the etchant together with its waters at 1 mol/L, each in the continuum.", "cluster": {"centre": "Si5", "centre's_charge": 2.01, "centre's_neighbours": [{"atoms": "Si5–C2", "group": "C(F)(F)(F), which leaves", "length_ang": 1.914, "bond_order": 0.72, "charge": 0.57}, {"atoms": "Si5–F6", "group": "F", "length_ang": 1.575, "bond_order": 0.68, "charge": -0.55, "hydrogen_bonds_accepted": 0, "angle_from_the_leaving_atom": 109}, {"atoms": "Si5–F7", "group": "F", "length_ang": 1.575, "bond_order": 0.68, "charge": -0.55, "hydrogen_bonds_accepted": 0, "angle_from_the_leaving_atom": 109}, {"atoms": "Si5–F8", "group": "F", "length_ang": 1.576, "bond_order": 0.68, "charge": -0.55, "hydrogen_bonds_accepted": 0, "angle_from_the_leaving_atom": 109}], "highest_filled_eV": -12.898, "lowest_empty_eV": 0.745}, "etchant_with_its_waters": {"molecules": "HF + 3 H₂O", "highest_filled_eV": -11.694}}, "mechanism": "associative: the centre takes a new group, and the bond breaks afterwards", "lowest_path_found": [{"point": "the reactants' complex", "molecules": "SiCF₆ + HF + 3 H₂O", "free_energy_at_25_C_kJ_per_mol": {"ωB97M-V": 33.1, "PBE0-D3(BJ)": 33.8, "r²SCAN-D4": 31.4, "LC-ωPBE-D3(BJ)": 34.2, "ωB97M-V in C-PCM": 39.9}, "energy_without_thermal_terms_by_ωB97M-V_kJ_per_mol": -14.4, "centre": "Si2", "centre's_charge": 2.0, "centre's_neighbours": [{"atoms": "Si2–C5", "group": "C(F)(F)(F), which leaves", "length_ang": 1.916, "bond_order": 0.72, "charge": 0.57}, {"atoms": "Si2–F1", "group": "F", "length_ang": 1.576, "bond_order": 0.68, "charge": -0.55, "hydrogen_bonds_accepted": 0, "angle_from_the_leaving_atom": 109}, {"atoms": "Si2–F3", "group": "F", "length_ang": 1.573, "bond_order": 0.68, "charge": -0.55, "hydrogen_bonds_accepted": 0, "angle_from_the_leaving_atom": 109}, {"atoms": "Si2–F4", "group": "F", "length_ang": 1.575, "bond_order": 0.68, "charge": -0.55, "hydrogen_bonds_accepted": 0, "angle_from_the_leaving_atom": 109}], "imaginary_modes_counted_as_real_per_cm": ["21i"]}, {"point": "held point 1", "what": "No lower saddle was found for this part, in which Si2–F9 forms, H16 moves from O12 to O11 and H18 moves from F9 to O12. In its place this is the structure relaxed with Si2–F9 held apart, from which DFT falls to the bonded side when it's let go.", "force_left_on_that_bond_eV_per_ang": 0.06, "free_energy_at_25_C_kJ_per_mol": {"ωB97M-V": 30.9, "PBE0-D3(BJ)": 32.2, "r²SCAN-D4": 27.9, "LC-ωPBE-D3(BJ)": 32.4, "ωB97M-V in C-PCM": 35.8}, "energy_without_thermal_terms_by_ωB97M-V_kJ_per_mol": -17.2, "note": "By ωB97M-V, with the thermal terms, it lies under a neighbouring minimum, and so is no barrier from that side.", "centre": "Si2", "centre's_charge": 1.99, "centre's_neighbours": [{"atoms": "Si2–C5", "group": "C(F)(F)(F), which leaves", "length_ang": 1.915, "bond_order": 0.72, "charge": 0.58}, {"atoms": "Si2–F1", "group": "F", "length_ang": 1.574, "bond_order": 0.68, "charge": -0.55, "hydrogen_bonds_accepted": 0, "angle_from_the_leaving_atom": 108}, {"atoms": "Si2–F3", "group": "F", "length_ang": 1.574, "bond_order": 0.68, "charge": -0.55, "hydrogen_bonds_accepted": 0, "angle_from_the_leaving_atom": 108}, {"atoms": "Si2–F4", "group": "F", "length_ang": 1.575, "bond_order": 0.68, "charge": -0.55, "hydrogen_bonds_accepted": 0, "angle_from_the_leaving_atom": 109}, {"atoms": "Si2–F9", "group": "FH", "length_ang": 3.278, "bond_order": 0, "charge": -0.56, "hydrogen_bonds_accepted": 1, "angle_from_the_leaving_atom": 177}]}, {"point": "intermediate 1", "what": "an adduct", "molecules": "SiCF₇⁻ + H₃O⁺ + 2 H₂O", "free_energy_at_25_C_kJ_per_mol": {"ωB97M-V": -51.5, "PBE0-D3(BJ)": -44.6, "r²SCAN-D4": -54.0, "LC-ωPBE-D3(BJ)": -49.0, "ωB97M-V in C-PCM": -33.0}, "energy_without_thermal_terms_by_ωB97M-V_kJ_per_mol": -109.5, "centre": "Si2", "centre's_charge": 1.95, "centre's_neighbours": [{"atoms": "Si2–C5", "group": "C(F)(F)(F), which leaves", "length_ang": 1.97, "bond_order": 0.63, "charge": 0.54}, {"atoms": "Si2–F1", "group": "F", "length_ang": 1.631, "bond_order": 0.59, "charge": -0.6, "hydrogen_bonds_accepted": 0, "angle_from_the_leaving_atom": 90}, {"atoms": "Si2–F3", "group": "F", "length_ang": 1.629, "bond_order": 0.59, "charge": -0.59, "hydrogen_bonds_accepted": 0, "angle_from_the_leaving_atom": 90}, {"atoms": "Si2–F4", "group": "F", "length_ang": 1.644, "bond_order": 0.56, "charge": -0.58, "hydrogen_bonds_accepted": 1, "angle_from_the_leaving_atom": 89}, {"atoms": "Si2–F9", "group": "F", "length_ang": 1.683, "bond_order": 0.54, "charge": -0.6, "hydrogen_bonds_accepted": 1, "angle_from_the_leaving_atom": 179}]}, {"point": "saddle 1", "what": "Between the two ends of its descents, Si2–O11 forms, Si2–C5 breaks and H16 moves from O11 to C5.", "unstable_mode_per_cm": "184i", "that_mode_mostly_changes": ["Si2–C5", "C5–H16"], "free_energy_at_25_C_kJ_per_mol": {"ωB97M-V": 62.4, "PBE0-D3(BJ)": 76.7, "r²SCAN-D4": 60.0, "LC-ωPBE-D3(BJ)": 77.8, "ωB97M-V in C-PCM": 74.3}, "energy_without_thermal_terms_by_ωB97M-V_kJ_per_mol": 15.6, "centre": "Si2", "centre's_charge": 2.11, "centre's_neighbours": [{"atoms": "Si2–C5", "group": "C(F)(F)(F), which leaves", "length_ang": 2.765, "bond_order": 0.19, "charge": 0.42}, {"atoms": "Si2–F1", "group": "F", "length_ang": 1.582, "bond_order": 0.66, "charge": -0.56, "hydrogen_bonds_accepted": 0, "angle_from_the_leaving_atom": 81}, {"atoms": "Si2–F3", "group": "F", "length_ang": 1.579, "bond_order": 0.66, "charge": -0.56, "hydrogen_bonds_accepted": 0, "angle_from_the_leaving_atom": 74}, {"atoms": "Si2–F4", "group": "F", "length_ang": 1.582, "bond_order": 0.66, "charge": -0.56, "hydrogen_bonds_accepted": 0, "angle_from_the_leaving_atom": 80}, {"atoms": "Si2–F9", "group": "F", "length_ang": 1.6, "bond_order": 0.64, "charge": -0.58, "hydrogen_bonds_accepted": 0, "angle_from_the_leaving_atom": 176}], "other_changing_bonds": [{"atoms": "C5–H16", "length_ang": 1.822, "bond_order": 0.16}, {"atoms": "O11–H16", "length_ang": 1.022, "bond_order": 0.66}]}, {"point": "the products' complex", "molecules": "SiH₂OF₄ + CHF₃ + 2 H₂O", "free_energy_at_25_C_kJ_per_mol": {"ωB97M-V": -152.3, "PBE0-D3(BJ)": -142.0, "r²SCAN-D4": -150.8, "LC-ωPBE-D3(BJ)": -149.9, "ωB97M-V in C-PCM": -136.3}, "energy_without_thermal_terms_by_ωB97M-V_kJ_per_mol": -210.8, "centre": "Si2", "centre's_charge": 2.09, "centre's_neighbours": [{"atoms": "Si2–C5", "group": "CH(F)(F)(F), which leaves", "length_ang": 4.35, "bond_order": 0, "charge": 0.83}, {"atoms": "Si2–F1", "group": "F", "length_ang": 1.658, "bond_order": 0.57, "charge": -0.62, "hydrogen_bonds_accepted": 0}, {"atoms": "Si2–F3", "group": "F", "length_ang": 1.621, "bond_order": 0.61, "charge": -0.6, "hydrogen_bonds_accepted": 0}, {"atoms": "Si2–F4", "group": "F", "length_ang": 1.619, "bond_order": 0.61, "charge": -0.59, "hydrogen_bonds_accepted": 0}, {"atoms": "Si2–F9", "group": "F", "length_ang": 1.621, "bond_order": 0.61, "charge": -0.6, "hydrogen_bonds_accepted": 0}, {"atoms": "Si2–O11", "group": "OH₂", "length_ang": 1.819, "bond_order": 0.47, "charge": -0.72, "hydrogen_bonds_accepted": 0}]}], "barrier": {"at_25_C_kJ_per_mol": {"ωB97M-V": 113.9, "PBE0-D3(BJ)": 121.3, "r²SCAN-D4": 113.9, "LC-ωPBE-D3(BJ)": 126.8, "ωB97M-V in C-PCM": 107.4}, "range_over_the_methods_kJ_per_mol": 19.4, "that_range_as_percent_of_ωB97M-V's_barrier": 17, "by_ωB97M-V_it_runs": "from intermediate 1 to saddle 1", "its_parts_by_ωB97M-V_kJ_per_mol": {"energy_in_a_vacuum": 103.1, "the_continuum": 22.0, "zero_point_energy": -6.8, "thermal_enthalpy": 2.6, "minus_T_times_entropy": -6.9}, "the_same_rise_by_the_structures'_B3LYP-D4_kJ_per_mol": 126.5}, "rates": [{"celsius": 25, "barrier_by_ωB97M-V_kJ_per_mol": 113.9, "log10_of_the_rate_per_second_with_1_mol_per_L_of_etchant": {"ωB97M-V": -7.2, "PBE0-D3(BJ)": -8.5, "r²SCAN-D4": -7.2, "LC-ωPBE-D3(BJ)": -9.4, "ωB97M-V in C-PCM": -6.0}, "log10_of_the_dilute_rate_constant_from_the_separate_reactants_by_ωB97M-V_L_per_mol_s": 1.9}, {"celsius": 80, "barrier_by_ωB97M-V_kJ_per_mol": 113.2, "log10_of_the_rate_per_second_with_1_mol_per_L_of_etchant": {"ωB97M-V": -3.9, "PBE0-D3(BJ)": -5.0, "r²SCAN-D4": -3.9, "LC-ωPBE-D3(BJ)": -5.8, "ωB97M-V in C-PCM": -2.9}}], "other_minima": [{"point": "intermediate 2", "what": "an adduct", "molecules": "SiCH₂OF₇⁻ + H₃O⁺ + H₂O", "free_energy_at_25_C_kJ_per_mol": {"ωB97M-V": -46.6, "PBE0-D3(BJ)": -28.8, "r²SCAN-D4": -43.3, "LC-ωPBE-D3(BJ)": -40.2, "ωB97M-V in C-PCM": -19.1}, "energy_without_thermal_terms_by_ωB97M-V_kJ_per_mol": -119.2, "centre": "Si2", "centre's_charge": 1.86, "centre's_neighbours": [{"atoms": "Si2–C5", "group": "C(F)(F)(F), which leaves", "length_ang": 1.993, "bond_order": 0.61, "charge": 0.54}, {"atoms": "Si2–F1", "group": "F", "length_ang": 1.679, "bond_order": 0.51, "charge": -0.64, "hydrogen_bonds_accepted": 0, "angle_from_the_leaving_atom": 91}, {"atoms": "Si2–F3", "group": "F", "length_ang": 1.667, "bond_order": 0.54, "charge": -0.63, "hydrogen_bonds_accepted": 0, "angle_from_the_leaving_atom": 95}, {"atoms": "Si2–F4", "group": "F", "length_ang": 1.678, "bond_order": 0.51, "charge": -0.64, "hydrogen_bonds_accepted": 0, "angle_from_the_leaving_atom": 91}, {"atoms": "Si2–F9", "group": "F", "length_ang": 1.74, "bond_order": 0.46, "charge": -0.58, "hydrogen_bonds_accepted": 1, "angle_from_the_leaving_atom": 174}, {"atoms": "Si2–O12", "group": "OH₂", "length_ang": 1.935, "bond_order": 0.36, "charge": -0.68, "hydrogen_bonds_accepted": 0, "angle_from_the_leaving_atom": 86}]}], "net_reaction": {"about": "That bond's reaction with the neutral reagent, between separate molecules in the continuum with no explicit water, each at 1 mol/L but for water, which is pure. Against eight measured equilibria, ωB97M-V's net reactions are 28 kJ/mol (109%) too favourable for the four in which HF replaces a borate's OH, and 6 (47%) off on average for the rest. Against the NBS tables (Wagman et al., J. Phys. Chem. Ref. Data 11, Suppl. 2, 1982), ωB97M-V in SMD hydrates a lone HF 14 kJ/mol (43%) too weakly, and a water 4 kJ/mol (16%) too strongly, which by itself makes the side with HF too high.", "smiles": "F + FC(F)(F)[Si](F)(F)F >> FC(F)F + F[Si](F)(F)F", "free_energy_at_25_C_kJ_per_mol": {"ωB97M-V": -180.6, "PBE0-D3(BJ)": -177.1, "r²SCAN-D4": -184.0, "LC-ωPBE-D3(BJ)": -177.4, "CCSD(T)": -187.6, "ωB97M-V in C-PCM": -180.6}, "energy_without_thermal_terms_by_ωB97M-V_kJ_per_mol": -179.9}, "other_saddles_or_held_points": {"about": "These are the structures' own B3LYP-D4 energies, with no thermal terms, above the reactants' complex. None is on the paths above.", "list": [{"between": ["intermediate 2", "an adduct"], "is_a_saddle": true, "energy_kJ_per_mol": -43.3, "changing_bonds_ang": ["Si–F 2.49", "F–H 0.99", "O–H 1.16", "O–H 1.26", "O–H 1.48"]}, {"between": ["the reactants' complex", "an adduct"], "is_a_saddle": false, "energy_kJ_per_mol": -2.3, "changing_bonds_ang": ["Si–O 3.37"]}, {"between": ["the products' complex", "intermediate 2"], "is_a_saddle": true, "energy_kJ_per_mol": 49.5, "changing_bonds_ang": ["Si–C 2.77", "C–H 1.77", "O–H 1.10", "O–H 1.35", "O–H 1.04"]}]}, "starts_in_the_search": 6137, "series": ["SiF₃ bound to an organic group, in which what changes is the group that leaves", "SiF₃–CF₃ with each etchant"], "structures_ang": {"the separate cluster": ["F -0.394 -0.117 -1.881", "C 0.324 -0.455 -0.791", "F 0.248 -1.794 -0.653", "F 1.613 -0.145 -1.042", "Si -0.317 0.445 0.772", "F -0.118 1.998 0.601", "F 0.491 -0.057 2.028", "F -1.848 0.126 0.965"], "the reactants' complex": ["F -3.054 0.931 -1.658", "Si -1.718 0.912 -0.822", "F -0.836 -0.310 -1.275", "F -2.064 0.799 0.710", "C -0.760 2.541 -1.137", "F -0.225 2.564 -2.375", "F 0.247 2.704 -0.256", "F -1.572 3.613 -1.027", "F 2.361 -0.019 -0.199", "O -0.399 -2.046 1.455", "O 1.393 -2.632 -0.560", "O 1.106 0.131 1.864", "H 1.830 0.100 0.663", "H 0.179 -2.375 0.723", "H -0.329 -2.713 2.154", "H 1.001 -2.760 -1.437", "H 1.803 -1.744 -0.592", "H 0.572 0.935 1.963", "H 0.465 -0.633 1.807"], "held point 1": ["F -1.531 0.547 -1.786", "Si -1.409 1.064 -0.304", "F 0.079 0.960 0.199", "F -2.367 0.250 0.645", "C -1.931 2.906 -0.265", "F -1.132 3.659 -1.049", "F -3.197 3.072 -0.701", "F -1.864 3.412 0.985", "F -0.651 -2.124 -0.407", "O 1.648 -1.159 -1.673", "O 2.735 -1.087 0.861", "O 0.377 -1.960 1.763", "H 0.802 -1.564 -1.393", "H 2.049 -1.803 -2.276", "H 2.458 -1.057 -0.088", "H 1.279 -1.583 1.547", "H 2.972 -0.175 1.088", "H -0.249 -2.063 0.540", "H -0.067 -1.295 2.314"], "intermediate 1": ["F 0.720 0.672 -1.518", "Si -0.634 1.316 -0.875", "F -1.477 2.444 -1.694", "F -1.141 0.846 0.616", "C 0.449 2.730 -0.031", "F 1.150 3.489 -0.927", "F -0.287 3.623 0.698", "F 1.387 2.244 0.838", "F -1.559 0.094 -1.569", "O 0.478 -0.799 2.262", "O -0.733 -2.511 -1.271", "O 1.198 -2.226 0.307", "H -1.136 -1.629 -1.418", "H -0.193 -0.178 1.924", "H 0.030 -1.324 2.946", "H -1.435 -3.060 -0.886", "H 0.382 -2.346 -0.349", "H 1.898 -1.745 -0.170", "H 0.901 -1.639 1.119"], "saddle 1": ["F -0.683 0.794 -2.022", "Si 0.761 0.313 -2.455", "F 0.789 -1.050 -3.251", "F 1.962 0.528 -1.448", "C 0.179 -1.661 -0.610", "F 1.282 -2.456 -0.895", "F -0.850 -2.281 -1.308", "F -0.108 -2.033 0.715", "F 1.116 1.378 -3.596", "O 1.146 0.402 2.969", "O 0.011 0.833 0.711", "O -2.495 1.227 1.081", "H -3.011 0.433 0.864", "H -0.994 0.985 0.861", "H 2.107 0.537 2.918", "H 0.118 0.009 0.117", "H 0.467 0.648 1.612", "H 1.038 -0.522 3.249", "H -2.837 1.916 0.488"], "the products' complex": ["F 1.099 1.604 -3.188", "Si 0.593 1.417 -1.621", "F 1.952 2.096 -1.053", "F 0.561 -0.198 -1.734", "C -0.269 -2.356 0.366", "F 0.924 -2.811 -0.055", "F -1.165 -2.582 -0.612", "F -0.634 -3.091 1.434", "F -0.789 2.209 -1.921", "O 1.633 0.205 1.819", "O 0.046 1.329 0.112", "O -2.329 0.433 0.625", "H -3.009 1.126 0.591", "H -0.894 0.989 0.299", "H 2.334 0.796 2.140", "H -0.221 -1.292 0.620", "H 0.681 0.903 0.781", "H 2.102 -0.547 1.420", "H -2.615 -0.231 -0.023"], "intermediate 2": ["F -0.680 -0.553 -1.120", "Si 0.640 -1.217 -0.322", "F 0.343 -2.763 -0.868", "F 1.958 -1.673 0.609", "C 1.841 -0.734 -1.837", "F 3.107 -0.370 -1.457", "F 2.034 -1.745 -2.743", "F 1.401 0.322 -2.593", "F -0.374 -1.457 1.072", "O -1.233 2.145 0.639", "O -2.269 0.076 1.694", "O 0.965 0.576 0.330", "H -1.959 0.968 1.276", "H -1.642 2.471 -0.181", "H -1.136 2.921 1.218", "H -1.557 -0.608 1.449", "H -3.109 -0.191 1.274", "H 1.480 0.640 1.152", "H 0.189 1.193 0.410"]}, "run_times": ["search by a learned potential (OrbMol-v2) plus a model of solvation, 2 runs (11 to 19 atoms): 238 to 952 s each on 16 vCPUs (AMD EPYC).", "convergence of saddles, with the descents to their ends, by B3LYP-D4 in C-PCM water, in PySCF, 6 runs (19 atoms): 426 to 1,058 s each on 8 vCPUs (AMD EPYC, Intel Xeon).", "relaxation of the lowest candidates by B3LYP-D4 in C-PCM water, in PySCF, 5 runs (19 atoms): 232 to 830 s each on 8 vCPUs (AMD EPYC).", "vibrations by B3LYP-D4 in C-PCM water, in PySCF, 7 runs (19 atoms): 303 to 443 s each on 16 vCPUs (AMD EPYC, Intel Xeon).", "def2-TZVPD single points in PySCF, in four functionals in SMD water, and in ωB97M-V also in C-PCM and a vacuum, 13 runs (2 to 19 atoms): 11 to 759 s each on 4 vCPUs (AMD EPYC, Intel Xeon).", "search by a learned potential (OrbMol-v2) plus a model of solvation, 4 runs (2 to 8 atoms): 11 to 22 s each on 4 vCPUs (AMD EPYC, Intel Xeon).", "relaxation of the lowest candidates by B3LYP-D4 in C-PCM water, in PySCF, 5 runs (2 to 11 atoms): 12 to 117 s each on 4 vCPUs (AMD EPYC, Intel Xeon).", "vibrations by B3LYP-D4 in C-PCM water, in PySCF, 5 runs (2 to 11 atoms): 7 to 113 s each on 4 vCPUs (AMD EPYC)."]}